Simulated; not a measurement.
{"formula": "Bi2NiO6", "space_group": "P4_2/mnm", "property": "phonon spectrum", "method": {"name": "harmonic phonons by finite displacements in r²SCAN+U", "program": "The DFT code for the forces and phonopy 4.13 for the interpolation, with our own scripts for the force constants and sums", "known_error": "In our tests of r²SCAN on magnetic insulators, mostly with a U, the highest optical frequency at Γ, without any longitudinal shift, was typically 1% from the measured one and at worst 35% (17 crystals), and the entropy, which lacks the spins' part, up to 22% too low (4)."}, "notes": ["The force constants are from frozen waves at 8 distinct wavevectors, on a superlattice that is at least 9 Å across.", "Its magnetic state has less symmetry than its space group, as has any distortion that comes with it, which can split modes, and where it makes two kinds of one named point, the softer is listed.", "On a superlattice under 10 Å across the displacements may be off by 5% or more, since it has few of the long waves on which they rest.", "The sums over the modes are given whether or not the crystal survives to each temperature, and leave out anharmonicity, thermal expansion and the spins' part.", "An instability between the calculated wavevectors could be missed, as could a weak one to a uniform strain.", "The Debye temperature is that of a Debye spectrum with the same mean frequency, and can lie far from the usual one, which rests on the sound waves.", "The dispersion's lines are in the reciprocal axes of the conventional cell, and run from Γ up to the wave that doubles the primitive cell. A point with * is interpolated, which is least sure for the lowest branches, and can make a real mode imaginary. On a superlattice under 10 Å across, a low mode with * can be off by half or more, as one was in our test of HfVGe. The moments make some equivalent directions unlike. Each line is only one of those, and its indices don't say which. Without the LO–TO splitting, its longitudinal modes may be too low at ζ = 0, and any interpolated point is less sure.", "The vibrations are calculated without spin–orbit coupling, which can shift them with such heavy atoms.", "The remaining notes are on the crystal's structure and ground state.", "In our tests on oxides of divalent Mn or Ni, the gap in r²SCAN with a U was mostly too narrow, by up to 1.8 eV.", "r²SCAN+U can choose the wrong magnetic order, or give one to a crystal that really has none."], "caution": "Some of these results are doubtful; see the notes after them.", "structure": {"cell": {"a": 4.83, "c": 9.727}, "sites": [["Bi", "4e", 0, 0, 0.3329], ["Ni", "2a", 0, 0, 0], ["O", "4f", 0.3012, 0.3012, 0], ["O", "8j", 0.309, 0.309, 0.3366]], "relaxed_in": "r²SCAN+U (U = 2.4 eV on Ni)", "starting_structure": "a calculated one from the Materials Project"}, "values": {"has_imaginary_modes": false, "highest_frequency_cm-1": 670, "optical_frequencies_at_gamma_cm-1": [64, 64, 71, 120, 120, 121, 147, 147, 149, 173, 173, 178, 181, 196, 196, 209, 211, 211, 225, 225, 230, 230, 231, 250, 260, 281, 310, 409, 420, 421, 443, 443, 461, 468, 477, 477, 510, 510, 511, 528, 529, 531, 549, 549, 559, 572, 582, 605, 613, 659, 665], "frequencies_at_zone_boundary_cm-1": {"Z": [45, 45, 45, 45, 99, 99, 103, 103, 113, 113, 153, 153, 173, 173, 175, 175, 194, 194, 215, 215, 224, 224, 224, 224, 225, 225, 252, 252, 301, 301, 427, 427, 438, 438, 464, 464, 479, 479, 501, 501, 510, 510, 528, 528, 549, 549, 551, 551, 576, 576, 608, 608, 664, 664], "A": [59, 59, 69, 69, 104, 104, 120, 120, 145, 145, 170, 170, 184, 184, 185, 185, 185, 185, 191, 191, 206, 206, 222, 222, 262, 262, 265, 265, 268, 268, 430, 430, 438, 438, 446, 446, 449, 449, 484, 484, 489, 489, 515, 515, 529, 529, 552, 552, 593, 593, 656, 656, 663, 663], "M": [63, 63, 65, 65, 94, 94, 119, 119, 130, 130, 181, 181, 182, 182, 186, 186, 195, 195, 199, 199, 206, 206, 237, 237, 238, 238, 255, 255, 284, 284, 423, 423, 439, 439, 447, 447, 450, 450, 481, 481, 489, 489, 516, 516, 530, 530, 552, 552, 593, 593, 654, 654, 665, 665], "X": [77, 77, 105, 105, 108, 108, 123, 123, 124, 124, 139, 139, 168, 168, 171, 171, 186, 186, 211, 211, 227, 227, 239, 240, 241, 242, 261, 261, 285, 285, 413, 413, 438, 438, 439, 439, 454, 454, 456, 456, 491, 491, 529, 530, 560, 560, 563, 563, 598, 598, 643, 643, 651, 651], "R": [86, 86, 100, 100, 111, 111, 121, 121, 131, 131, 155, 155, 163, 163, 168, 168, 187, 187, 207, 207, 215, 215, 216, 216, 266, 266, 269, 269, 275, 275, 423, 423, 433, 433, 441, 441, 454, 454, 457, 457, 489, 489, 531, 531, 560, 560, 562, 562, 598, 598, 645, 645, 650, 650]}, "dispersion_cm-1": {"(ζ, 0, 0)": {"ζ = 0": [0, 0, 0, 64, 64, 71, 120, 120, 121, 147, 147, 149, 173, 173, 178, 181, 196, 196, 209, 211, 211, 225, 225, 230, 230, 231, 250, 260, 281, 310, 409, 420, 421, 443, 443, 461, 468, 477, 477, 510, 510, 511, 529, 529, 531, 549, 549, 559, 572, 582, 605, 613, 659, 665], "ζ = 1/4*": [45, 67, 76, 79, 81, 106, 113, 117, 123, 137, 137, 158, 159, 162, 183, 183, 199, 206, 206, 208, 215, 220, 224, 230, 242, 246, 255, 256, 273, 306, 409, 419, 427, 438, 442, 457, 460, 466, 478, 479, 485, 503, 520, 527, 555, 556, 557, 567, 588, 589, 618, 621, 657, 668], "ζ = 1/2": [77, 77, 105, 105, 108, 108, 123, 123, 124, 124, 139, 139, 168, 168, 171, 171, 186, 186, 211, 211, 227, 227, 239, 240, 241, 242, 261, 261, 285, 285, 413, 413, 438, 438, 439, 439, 454, 454, 456, 456, 491, 491, 529, 530, 560, 560, 563, 563, 598, 598, 643, 643, 651, 651]}, "(ζ, ζ, 0)": {"ζ = 0": [0, 0, 0, 64, 64, 71, 120, 120, 121, 147, 147, 149, 173, 173, 178, 181, 196, 196, 209, 211, 211, 225, 225, 230, 230, 231, 250, 260, 281, 310, 409, 420, 421, 443, 443, 461, 468, 477, 477, 510, 510, 511, 529, 529, 531, 549, 549, 559, 572, 582, 605, 613, 659, 665], "ζ = 1/4*": [49, 60, 67, 96, 107, 112, 118, 123, 124, 129, 136, 153, 167, 178, 180, 186, 192, 198, 207, 207, 215, 223, 226, 228, 245, 250, 253, 261, 264, 305, 411, 421, 429, 432, 447, 453, 454, 460, 473, 478, 479, 516, 517, 526, 526, 553, 559, 566, 588, 596, 631, 633, 656, 670], "ζ = 1/2": [63, 63, 65, 65, 94, 94, 119, 119, 130, 130, 181, 181, 182, 182, 186, 186, 195, 195, 199, 199, 206, 206, 237, 237, 238, 238, 255, 255, 284, 284, 423, 423, 439, 439, 447, 447, 450, 450, 481, 481, 489, 489, 516, 516, 530, 530, 552, 552, 593, 593, 654, 654, 665, 665]}, "(0, 0, ζ)": {"ζ = 0": [0, 0, 0, 64, 64, 71, 120, 120, 121, 147, 147, 149, 173, 173, 178, 181, 196, 196, 209, 211, 211, 225, 225, 230, 230, 231, 250, 260, 281, 310, 409, 420, 421, 443, 443, 461, 468, 477, 477, 510, 510, 511, 529, 529, 531, 549, 549, 559, 572, 582, 605, 613, 659, 665], "ζ = 1/4*": [24, 24, 48, 59, 59, 80, 116, 116, 128, 130, 150, 150, 162, 174, 174, 195, 195, 196, 198, 212, 213, 224, 225, 227, 227, 241, 247, 254, 290, 308, 423, 424, 441, 441, 449, 461, 467, 478, 478, 510, 510, 510, 528, 528, 536, 549, 549, 562, 573, 580, 606, 611, 661, 666], "ζ = 1/2": [45, 45, 45, 45, 99, 99, 103, 103, 113, 113, 153, 153, 173, 173, 175, 175, 194, 194, 215, 215, 224, 224, 224, 224, 225, 225, 252, 252, 301, 301, 427, 427, 438, 438, 464, 464, 479, 479, 501, 501, 510, 510, 528, 528, 549, 549, 551, 551, 576, 576, 608, 608, 664, 664]}}, "density_of_states": {"bin_width_cm-1": 40, "percent_of_modes": [0, 5, 8, 9, 11, 12, 8, 2, 0, 0, 7, 11, 5, 9, 5, 2, 5]}, "mean_frequency_cm-1": 329, "mean_frequency_by_element_cm-1": {"Bi": 152, "Ni": 214, "O": 407}, "debye_temperature_of_the_mean_frequency_K": 631, "widest_gap_cm-1": 98, "branch_groups": [{"branches": 30, "range_cm-1": [0, 310], "kinetic_energy_percent": {"O": 43, "Bi": 38, "Ni": 19}}, {"branches": 20, "range_cm-1": [408, 599], "kinetic_energy_percent": {"O": 96}}, {"branches": 4, "range_cm-1": [605, 670], "kinetic_energy_percent": {"O": 98}}], "zero_point_energy_meV_per_atom": 61.2, "vibrational_free_energy_meV_per_atom": {"50 K": 61, "100 K": 59, "200 K": 49, "298 K": 31, "600 K": -62, "1000 K": -241}, "vibrational_entropy_J_per_K_mol_atoms": {"50 K": 1.5, "100 K": 5.7, "200 K": 14.2, "298 K": 21.3, "600 K": 36.6, "1000 K": 48.8}, "isochoric_heat_capacity_J_per_K_mol_atoms": {"50 K": 3.4, "100 K": 8.8, "200 K": 16.0, "298 K": 19.7, "600 K": 23.4, "1000 K": 24.3}, "isochoric_specific_heat_at_298_K_J_per_g_K": 0.31, "mean_on_site_force_constant_N_per_m": {"Bi": 411, "Ni": 178, "O": 183}, "rms_displacement_along_one_axis_at_298_K_Å": {"Bi": 0.061, "Ni": 0.068, "O": 0.09}, "rms_displacement_along_one_axis_at_0_K_Å": {"Bi": 0.027, "Ni": 0.039, "O": 0.059}, "rms_displacement_by_axis_at_298_K_Å": {"Bi": {"c": 0.054, "perpendicular to c": 0.064}, "Ni": {"c": 0.06, "perpendicular to c": 0.072}, "O": {"c": 0.071, "perpendicular to c": 0.098}}}, "ground_state": {"method": "r²SCAN+U", "program": "dft", "energy_above_hull_meV_per_atom": 13, "magnetic_order": "antiferromagnetic"}, "notes_on_the_results": {"notes": ["With so small a gap the electrons are smeared by 0.15 eV, as a metal's are, which can put some of them across it.", "The band gap in r²SCAN+U is too small for Born charges, so the LO–TO splitting is left out near Γ, and the top of each band of modes may be too low. So may the highest frequency, and any gap between the bands may be too wide or not be real.", "The zone's boundary is listed only where a wave doubles the cell. The softest mode there has 82% of its kinetic energy on Bi and 11% on O, and moves the atoms mostly perpendicular to c. Bi moves furthest.", "The forces are those of its calculated antiferromagnetic order at 0 K.", "The remaining notes are on the crystal's structure and ground state.", "The ground state's band edges weren't searched for again with spin–orbit coupling, so its gap with that may be too wide."]}, "run_times": {"this_property": ["r²SCAN+U single point, 132 runs (spin-polarised): from 63 s (36 atoms, 96 k-points) to 6.2 min (72 atoms, 48 k-points) on 16 vCPUs (AMD EPYC), summing to 6.9 h.", "phonopy, phonon spectrum and thermal properties from given force constants (18 atoms): 2 s on 4 vCPUs (AMD EPYC).", "phonopy, phonon density of states from given force constants (18 atoms): 2 s on 4 vCPUs (AMD EPYC).", "phonopy, phonon dispersion from given force constants (18 atoms): 1 s on 4 vCPUs (AMD EPYC).", "Together these used 111 vCPU-hours."]}}